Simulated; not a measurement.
{"formula": "Co2Si", "space_group": "Pbcm", "property": "band gap", "method": {"name": "HSE06, without phonons or spin–orbit coupling", "program": "dft", "known_error": "In our tests HSE06 closed several narrow gaps, of up to 0.3 eV, and an optical one of 0.75 eV. A zero can also be false where the real crystal has a lower symmetry."}, "notes": ["The remaining notes are on the crystal's structure and ground state.", "r²SCAN puts the magnetic metals Cr, Fe and Co too low in energy beside many of their compounds, so one that has been made can seem unstable, most of all where that element is among its competing phases.", "r²SCAN can give a metal moments that are too large, or that the real one lacks, and can choose the wrong order."], "caution": "The crystal's structure or ground state is in some doubt; see the notes after the results.", "structure": {"cell": {"a": 4.224, "b": 6.617, "c": 4.674}, "sites": [["Co", "4c", 0.1842, 0.25, 0], ["Co", "4d", 0.3343, 0.6003, 0.25], ["Si", "4d", 0.1878, 0.9401, 0.25]], "relaxed_in": "r²SCAN", "starting_structure": "a calculated one from the Alexandria database"}, "values": {"band_gap_eV": 0.0}, "measured": ["Measured on Co2Si (Pnma): band gap 0 eV (metallic, no gap)."], "ground_state": {"method": "r²SCAN", "program": "dft", "energy_above_hull_meV_per_atom": 73, "band_gap_eV": 0.0, "magnetic_order": "antiferromagnetic"}, "notes_on_the_results": {"notes": ["The remaining notes are on the crystal's structure and ground state.", "The crystal's relaxation began in space group P6_3/mmc with 6 atoms in the primitive cell, and didn't keep that symmetry.", "Another structure of this formula, a measured one (COD 9009209) in space group Pnma, lies 69 meV per atom below the crystal.", "Against the structure on which the magnetic orders were first compared, the lowest one's relaxation strains the crystal by up to 5.3% and shifts atoms by up to 0.36 Å."]}, "run_times": {"this_property": ["HSE06 single point with band energies (24 atoms, 64 k-points, bands at 5 k-points, spin-polarised): 16 min on 16 vCPUs (AMD EPYC).", "HSE06 single point (24 atoms, 64 k-points, spin-polarised): 13 min on 16 vCPUs (AMD EPYC).", "Together these used 7.8 vCPU-hours."]}}